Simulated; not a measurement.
{"formula": "ZnNiMnTe3", "space_group": "P2_1/m", "property": "plasma frequency and Fermi velocity", "method": {"name": "r²SCAN+rVV10", "program": "The DFT code and BoltzTraP2 26.3.1", "known_error": "In our tests on 28 metals, its plasma frequencies missed the measured ones by 13% in the median and were mostly too high, most of all in the magnets Fe and FeSn, at 1.7 and 2.6 times the measured."}, "notes": ["BoltzTraP2 interpolated the bands from 198 irreducible k-points. The sums over the Fermi surface are at 300 K, without spin–orbit coupling. The plasma frequency is Drude's, unscreened. All electrons are taken to have one mean free path λ, which isn't calculated. Correlations that make electrons heavier are left out.", "These are the figures of the magnetic order that is given, and can change much with that order.", "The remaining notes are on the crystal's structure and ground state.", "r²SCAN+rVV10 can give a metal moments that are too large, or that the real one lacks, and can choose the wrong order."], "caution": "The crystal's structure or ground state is in some doubt; see the notes after the results.", "values": {"plasma_frequency_eV": 2.09, "rms_fermi_velocity_1e5_m_per_s": 3.36, "resistivity_times_mean_free_path_1e-16_ohm_m2": 40.5, "lowest_plasma_frequency_eV": 1.25, "highest_plasma_frequency_eV": 3.0, "resistivity_times_mean_free_path_along_best_axis_1e-16_ohm_m2": 20.9, "resistivity_times_mean_free_path_along_worst_axis_1e-16_ohm_m2": 94.2, "spin_polarisation_of_current_percent": 29}, "structure": {"cell": {"a": 7.455, "b": 3.972, "c": 10.216, "beta": 104.04}, "sites": [["Zn", "2e", 0.1154, 0.25, 0.0894], ["Ni", "2e", 0.5473, 0.25, 0.4304], ["Mn", "2e", 0.6772, 0.25, 0.6948], ["Te", "2e", 0.0538, 0.25, 0.8181], ["Te", "2e", 0.2401, 0.25, 0.4982], ["Te", "2e", 0.478, 0.25, 0.175]], "relaxed_in": "r²SCAN+rVV10", "starting_structure": "a calculated one from the Open Quantum Materials Database"}, "ground_state": {"method": "r²SCAN+rVV10", "program": "dft", "energy_above_hull_meV_per_atom": 75, "magnetic_order": "ferrimagnetic", "kind_of_order_is_decided_in_this_method": false}, "notes_on_the_results": {"notes": ["The plasma frequency is 3.00 eV along b, 1.60 at 4° from the normal to the bc plane and 1.25 at 4° from c, with a root mean square of 2.09.", "The resistivity times λ is 20.9 × 10⁻¹⁶ Ω m² along b, 63.8 at 6° from the normal to the bc plane and 94.2 at 6° from c, with a harmonic mean of 40.5.", "The mean plasma frequency is 1.68 eV for the majority spin and 1.25 eV for the minority spin, which add in squares. In these sums the two spins have 0.26 and 0.10 states per eV and atom, with root-mean-square velocities of 3.18 and 3.80 × 10⁵ m/s. With one relaxation time, the current's spin polarisation is 29%, in favour of the majority spin.", "The remaining notes are on the crystal's structure and ground state.", "The magnetic order is undecided, since the lowest states are too close to rank with confidence."]}, "run_times": {"this_property": ["r²SCAN+rVV10 single point with band energies, 3 runs (12 atoms, 320 k-points, spin-polarised): from 44 s (bands at 320 k-points) to 88 s (bands at 198 k-points) on 16 vCPUs, summing to 3.6 min.", "BoltzTraP2, band interpolation and Boltzmann transport, 2 runs (12 atoms): 3 s (13 bands, 84 irreducible k-points) and 3 s (14 bands, 198 irreducible k-points) on 4 vCPUs (AMD EPYC).", "Together these used 58 vCPU-minutes."]}}